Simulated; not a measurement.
{"formula": "Ba2FeReO6", "space_group": "I4/mmm", "property": "magnetic ground state among collinear orders", "method": {"name": "r²SCAN+U (U = 2.5 eV on Fe)", "program": "dft", "known_error": "On oxides and halides with a U in our tests, it told rightly whether a magnet has a net moment or is an antiferromagnet in 158 of 184, missed measured ordered moments by 0.3 μB on average, and gave an order to 10 of 11 that really have none. Its competing phases and elements may have used one too. Put on one zero, their energies agreed within 0.13 meV per atom in nine of ten, but about one magnetic run in fifty ended in another state."}, "notes": ["The moments are spins alone, and a site's is that within a sphere whose radius is about 0.4 of its atom's shortest bond. That holds only a third to three quarters of a 4d or 5d ion's spin.", "The values with spin–orbit coupling rest on a further run, with no atom moved and the spins started along c. All the others leave it out.", "The magnetic orders were compared without spin–orbit coupling, which is strong on Re, and can change which is lowest.", "With a U, an order of the d orbitals can distort a crystal far more than it really does."], "caution": "Some of these results are doubtful; see the notes after them.", "structure": {"cell": {"a": 5.789, "c": 8}, "sites": [["Ba", "4d", 0, 0.5, 0.25], ["Fe", "2a", 0, 0, 0], ["Re", "2b", 0, 0, 0.5], ["O", "4e", 0, 0, 0.2563], ["O", "8h", 0.2664, 0.2664, 0]], "relaxed_in": "r²SCAN+U (U = 2.5 eV on Fe)", "starting_structure": "a calculated one from the Materials Project"}, "values": {"magnetic_order": "ferrimagnetic", "kind_of_order_is_decided_in_this_method": true, "net_moment_μB_per_formula_unit": 3.0, "magnetisation_T": 0.26, "site_moments_μB": {"Fe": 3.46, "Re": -0.43}, "spin_polarisation_at_fermi_level_percent": -100, "whole_band_gap_of_the_insulating_spin_eV": 2.11, "with_spin_orbit": {"sizes_of_spin_moments_μB": {"Fe": 3.46, "Re": 0.42}, "net_spin_moment_μB_per_formula_unit": 3.03}, "without_it_on_the_same_k_points": {"sizes_of_spin_moments_μB": {"Fe": 3.46, "Re": 0.43}, "net_spin_moment_μB_per_formula_unit": 3.0}, "list_of_orders": [{"order": "parallel spins on Fe with Re opposed", "energy_meV_per_magnetic_atom": 0}, {"order": "spins opposed in half of the Fe–Fe pairs at 5.72 Å and all at 5.79 Å", "energy_meV_per_magnetic_atom": 61}, {"order": "spins opposed in half of the Fe–Fe pairs at 5.72 Å and half at 5.79 Å", "energy_meV_per_magnetic_atom": 76}, {"order": "spins opposed in half of the Fe–Fe pairs at 5.72 Å and all at 5.79 Å (0.2 μB on Re)", "energy_meV_per_magnetic_atom": 124}, {"order": "spins opposed in all of the Fe–Fe pairs at 5.72 Å and none at 5.79 Å", "energy_meV_per_magnetic_atom": 139}]}, "measured": ["The measured magnetic order is ferrimagnetic, by magnetometry, on a polycrystal (Prellier et al., arXiv:cond-mat/9904119, 1999).", "The measured net moment is about 3 μB per formula unit, by high-field magnetisation (quoted by Plumb et al., arXiv:1301.0327, 2013).", "A real order can be non-collinear, or repeat over a longer distance than any of the few arrangements that are calculated.", "A measured moment includes the orbital part, which a calculation without spin–orbit coupling leaves out.", "Measured: saturation moment per atom 0.3 μB (high-field magnetization)."], "ground_state": {"method": "r²SCAN+U", "program": "dft", "energy_above_hull_meV_per_atom": 0}, "notes_on_the_results": {"notes": ["By their coarse meshes of k-points, the list's energies can be several meV off.", "The polarisation is averaged over about 0.1 eV, and is negative since it favours the minority spin.", "The crystal's relaxation began in space group Fm-3m with 10 atoms in the primitive cell, and didn't keep that symmetry.", "The pairs that O bridges at over 140° are Fe–O–Re at 4.00 Å (180°) and 4.09 Å (180°), all opposed.", "This is the lowest state found from 13 collinear starts. The list's distances and energies, per Fe, are from rougher runs with fewer k-points, on the structure relaxed from parallel spins. With the two compared states relaxed and with the full k-points, the best other state whose large spins aren't parallel lies 57 meV per Fe higher. The list leaves out further states, from +150 up.", "By our own fit to the orders' energies, the couplings compete. So a non-collinear order, which this search leaves out, may be lower.", "The electrons with a U may settle in several states, and this is the lowest that a search found in this cell. The orbitals with a U have less symmetry than the starting structure, and the atoms were free to follow. A run that starts from free atoms' orbitals, with high parallel spins, ends instead in another metallic state. Before DFT's relaxation, which may have begun from a structure that a learned potential had relaxed, that lies 25 meV per atom above the lowest state that a search of the orbitals finds.", "It is a half-metal, with its gap in the majority spin.", "The crystal comes out as a metal with its U, which suits insulators: a U favours moments, and an order of charges or orbitals that would open a gap can be missed.", "Spin–orbit coupling takes the ground state's density of states at the Fermi level from 0.28 to 0.20 per eV per atom."]}}